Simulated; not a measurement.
{"formula": "CaZnAs", "space_group": "C2/m", "property": "Seebeck coefficient against doping and temperature", "of": {"carriers": "holes"}, "method": {"name": "Boltzmann equation at a constant relaxation time, on HSE06's bands with spin–orbit coupling, as our own script fitted them to its levels and r²SCAN's", "program": "The DFT code and BoltzTraP2 26.3.1", "known_error": "In our tests on 16 doped crystals with gaps under 1 eV in r²SCAN, it missed 66 measured coefficients by 20 μV/K in the median, and nine in ten by under 70."}, "notes": ["BoltzTraP2 interpolated the bands from 589 k-points that symmetry leaves distinct, and misses further points near the edges by about 1 meV.", "Each mass is that of one parabolic band with as many holes and the same conductivity or Seebeck coefficient. Those are of the holes alone, and count the undoped crystal's own among them.", "The values without an axis are for grains of all orientations side by side. In so low a symmetry the axes are the conductivity's principal ones, which are found anew at each doping and temperature.", "While one sign of carrier conducts, the coefficient depends on how the relaxation time changes with energy, and not on its length. The second set of values has scattering in proportion to the density of states, which in doped crystals missed measurements by more, nearly always falling short, and sometimes had the wrong sign.", "Doping only moves the Fermi level in the static crystal's bands, which is crude at 10²¹ per cm³. Phonon drag and polarons are left out, and whether the crystal can be so doped or so heated isn't calculated."], "caution": "Some of these results are doubtful; see the notes after them.", "structure": {"cell": {"a": 10.035, "b": 4.213, "c": 6.537, "beta": 100.32}, "sites": [["Ca", "4i", 0.1211, 0, 0.2845], ["Zn", "4i", 0.3887, 0, 0.0662], ["As", "4i", 0.1743, 0, 0.7484]], "relaxed_in": "r²SCAN", "starting_structure": "a calculated one from the Open Quantum Materials Database"}, "values": {"net_doping_per_cm3": [1e+18, 1e+19, 1e+20, 1e+21], "seebeck_coefficient_microvolt_per_K": {"300 K": [465, 269, 94, 30], "600 K": [549, 354, 170, 56], "900 K": [290, 406, 224, 77]}, "seebeck_coefficient_with_scattering_by_density_of_states_microvolt_per_K": {"300 K": [434, 239, 65, 28], "600 K": [500, 305, 115, 43], "900 K": [248, 343, 159, 57]}, "seebeck_coefficient_by_axis_microvolt_per_K": {"best conducting": {"300 K": [456, 259, 86, 33], "600 K": [533, 337, 154, 61], "900 K": [365, 389, 208, 83]}, "second": {"300 K": [484, 287, 107, 27], "600 K": [568, 374, 187, 54], "900 K": [227, 420, 238, 76]}, "third": {"300 K": [489, 292, 109, 26], "600 K": [588, 394, 207, 43], "900 K": [181, 442, 257, 58]}}, "conductivity_over_relaxation_time_1e18_per_ohm_m_s": {"300 K": [0.053, 0.54, 5.4, 42], "600 K": [0.053, 0.53, 5.2, 41], "900 K": [0.09, 0.5, 4.9, 40]}, "conductivity_over_relaxation_time_by_axis_1e18_per_ohm_m_s": {"best conducting": {"300 K": [0.11, 1.1, 9.9, 64], "600 K": [0.097, 0.96, 8.9, 62], "900 K": [0.14, 0.84, 7.8, 61]}, "second": {"300 K": [0.038, 0.39, 4.6, 45], "600 K": [0.045, 0.45, 4.8, 44], "900 K": [0.091, 0.47, 4.7, 42]}, "third": {"300 K": [0.014, 0.14, 1.7, 17], "600 K": [0.017, 0.18, 1.9, 17], "900 K": [0.042, 0.21, 2.1, 16]}}, "undoped_seebeck_coefficient_microvolt_per_K": {"600 K": -64, "900 K": -17}, "undoped_seebeck_coefficient_with_scattering_by_density_of_states_microvolt_per_K": {"600 K": -147, "900 K": -17}, "undoped_seebeck_coefficient_by_axis_microvolt_per_K": {"best conducting": {"600 K": 90, "900 K": 94}, "second": {"600 K": -256, "900 K": -104}, "third": {"600 K": -58, "900 K": -128}}, "undoped_conductivity_over_relaxation_time_1e18_per_ohm_m_s": {"600 K": 0.0034, "900 K": 0.075}, "undoped_conductivity_over_relaxation_time_by_axis_1e18_per_ohm_m_s": {"best conducting": {"600 K": 0.0048, "900 K": 0.1}, "second": {"600 K": 0.004, "900 K": 0.083}, "third": {"600 K": 0.0016, "900 K": 0.039}}, "undoped_carriers_of_each_sign_per_cm3": {"600 K": 3e+16, "900 K": 7.5e+17}, "fermi_level_below_the_valence_band_top_eV": {"300 K": [-0.08, -0.01, 0.09, 0.36], "600 K": [-0.21, -0.08, 0.07, 0.36], "900 K": [-0.33, -0.18, 0.02, 0.35]}, "conductivity_mass_in_electron_masses": {"300 K": [0.53, 0.52, 0.52, 0.67], "600 K": [0.53, 0.53, 0.55, 0.69], "900 K": [0.56, 0.57, 0.58, 0.71]}, "seebeck_mass_in_electron_masses": {"300 K": [0.8, 0.79, 0.72, 1.0], "600 K": [0.78, 0.78, 0.79, 0.95], "900 K": [0.83, 0.83, 0.85, 0.89]}, "highest_power_factor_over_relaxation_time_1e10_W_per_m_K2_s": {"300 K": 6.1, "600 K": 18, "900 K": 31}, "doping_at_that_power_factor_per_cm3": {"300 K": 5e+20, "600 K": 4e+20, "900 K": 4e+20}, "seebeck_coefficient_at_that_power_factor_microvolt_per_K": {"300 K": 49, "600 K": 93, "900 K": 132}, "with_a_coefficient_of_at_least_100_microvolt_per_K": {"highest_power_factor_over_relaxation_time_1e10_W_per_m_K2_s": {"300 K": 5.3, "600 K": 18}, "doping_at_that_power_factor_per_cm3": {"300 K": 5e+19, "600 K": 4e+20}, "seebeck_coefficient_at_that_power_factor_microvolt_per_K": {"300 K": 145, "600 K": 101}}, "gap_of_these_bands_eV": 0.77}, "ground_state": {"method": "r²SCAN", "program": "dft", "energy_above_hull_meV_per_atom": 80, "magnetic_order": "none"}, "notes_on_the_results": {"notes": ["The bands are r²SCAN's, corrected by a fit to HSE06's own levels at 59 k-points. Near the edges the fit misses a point that is left out of it by about 5 meV, on average.", "The bands have a gap of 0.77 eV, against a gap of 0.62 eV in r²SCAN with spin–orbit coupling.", "Within 0.3 eV of their top, the valence bands have maxima at the zone-boundary point k = (1, 0, 0) (one valley). Here k is in the reciprocal axes of the conventional cell. Valleys with a barrier of under 15 meV between them count as one.", "The undoped crystal's own electrons and holes change the coefficient by 10 μV/K or more up to 10¹⁸ per cm³ at 900 K, and the second set's often at heavier doping and lower temperature too. Those values hang on the gap, and on giving electrons and holes the same relaxation time.", "The undoped values hang on the gap, and the coefficient above all on the assumption that electrons and holes have the same relaxation time. At 600 K they hold only for a perfect crystal, since a real one's defects can outnumber so few carriers. At 300 K the gap is too wide for the sums to give them.", "The highest power factor is sought among the dopings of 10¹⁷ to 10²¹ per cm³ that give the coefficient the carriers' own sign, and leave the Fermi level within 0.5 eV of the gap. At 300 and 600 K its coefficient is under 100 μV/K in size, so the carriers' own conduction of heat would leave a poor thermoelectric.", "The remaining notes are on the crystal's structure and ground state.", "At its size, the gap in r²SCAN is typically 20 to 40% too narrow, by our tests, and can be under half the real one."]}, "run_times": {"this_property": ["r²SCAN+SOC single point with band energies, 8 runs (6 atoms, 162 k-points): from 8 s (bands at 13 k-points) to 28 s (bands at 86 k-points) on 16 vCPUs (Intel Xeon), summing to 2.5 min.", "Gaussian-process model of a hybrid's correction to the bands, 3 runs: 2 s each on 4 vCPUs (AMD EPYC), summing to 6 s.", "HSE06+SOC single point with band energies, 2 runs (6 atoms, 36 k-points, light settings): 76 s (bands at 20 k-points) and 2.3 min (bands at 26 k-points) on 16 vCPUs (Intel Xeon).", "BoltzTraP2, band interpolation and Boltzmann transport (6 atoms, 5 bands, 589 irreducible k-points): 9 s on 4 vCPUs (AMD EPYC).", "BoltzTraP2, band interpolation and search for valleys (6 atoms, 5 bands, 589 irreducible k-points): 5 s on 4 vCPUs (AMD EPYC).", "Together these used 99 vCPU-minutes."]}}